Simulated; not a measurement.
{"formula": "NiRhPdPt", "space_group": "I-4m2", "property": "magnetic moments under pressure", "method": {"name": "r²SCAN, from cells of slightly less and more volume with the shape and atoms relaxed, at 0 K", "program": "dft", "known_error": "In our tests of r²SCAN on three strongly magnetic metals, the net moment's fall with pressure was within 12% of the measured one in two of them, but three times too small in YFe₂, and in 29 crystals whose d ln m/d ln V was 1 or more, another meta-GGA found no magnetic order in half, and typically differed by a factor of two in the rest."}, "notes": ["The values leave out spin–orbit coupling.", "The remaining notes are on the crystal's structure and ground state.", "The magnetic orders were compared without spin–orbit coupling, which is strong on Rh, and can change which is lowest.", "r²SCAN can give a metal moments that are too large, or that the real one lacks, and can choose the wrong order."], "structure": {"cell": {"a": 3.807, "c": 7.65}, "sites": [["Ni", "2a", 0, 0, 0], ["Rh", "2b", 0, 0, 0.5], ["Pd", "2c", 0, 0.5, 0.25], ["Pt", "2d", 0, 0.5, 0.75]], "relaxed_in": "r²SCAN", "starting_structure": "a calculated one from the Alexandria database"}, "values": {"log_moment_slope_with_log_volume": 1.04, "hydrostatic_bulk_modulus_GPa": 224}, "ground_state": {"method": "r²SCAN", "program": "dft", "energy_above_hull_meV_per_atom": 62, "magnetic_order": "ferromagnetic"}, "notes_on_the_results": {"notes": ["With 2% less and more volume (steps of 0.02 in ln V), and the shape and atoms relaxed, in the same magnetic order, the pressure changes by +4.69 and −4.25 GPa, which is a bulk modulus of 224 GPa. Each 1% of volume changes a by 0.34% and c by 0.32%.", "The integral of the spin density's size, which is 0.81 μB per atom, changes by −2.31% when squeezed and by +1.85% when stretched, so d ln m/d ln V is 1.04. The net moment changes by −0.058 and +0.044 μB per formula unit."]}, "run_times": {"this_property": ["r²SCAN relaxation in a fixed cell, 7 runs (4 atoms, 3,888 k-points, spin-polarised, 1 step): 14 to 35 s each on 16 vCPUs (Intel Xeon), summing to 3.0 min."]}}